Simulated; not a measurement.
{"fragment": "Rh(PF3)", "formula": "RhPF3", "covered_by": "P*, 8 in the cell, or 7.9 a nm²", "face": "RhAl(110)", "about": "Part of a network of reactions for the thermal atomic layer deposition of RhAl on itself. The slab was cut from the crystal at rev-vdW-DF2's lattice (a = 2.990 Å), and is 6.4 Å thick, with its lowest 50% of atoms held and Al and Rh outermost. In rev-vdW-DF2 it had the lowest surface energy of 8 endings of 5 low-index faces that aren't polar, each in its smallest cell, at chemical potentials midway between those of the film's equilibria with its two neighbouring solids. In rev-vdW-DF2's tests of this slab with Cl, CO and an adatom, a finer k-mesh than the energies' moved an energy of adsorption by up to 0.04 eV (2.3%), a wider cell (where the site was the same) by 0.009 eV (0.5%), and more held layers by 0.06 eV (3.7%), where the percentages are of those energies' mean size.", "method": "Plane-wave PAW DFT in our DFT code. rev-vdW-DF2 made the structures and vibrations, from starts that learned potentials proposed, and r²SCAN+rVV10, optB88-vdW and RPBE are single points on those structures. optB88-vdW is close kin to rev-vdW-DF2, so their agreement shows little. RPBE has no dispersion, so it binds large fragments too weakly, to the slab and to each other. A star marks what is adsorbed. Energies are electronic, with no zero-point energy unless they say so. PET-MAD ran with D3 dispersion. The slab is Al32Rh32, with its lowest 32 atoms held, in a cell of 1.01 nm² by 25 Å, with a dipole correction. Its k-mesh is 2×2 shifted for structures and 3×3 for energies, which are extrapolated from a Gaussian smearing of 0.2 eV. Each energy had a search for lower electronic states. rev-vdW-DF2's also tested for a magnet, and the other methods have spin only where it found one. In a bond or a structure the slab's atoms are marked (s) and the layer's (l), and z is from the slab's highest atom under the layer alone. Atoms count as bonded within 1.22 times the sum of their covalent radii plus 0.1 Å, and hollows of different stacking aren't told apart. Wavenumbers are with the slab held still, so by the reduced mass the stretch of a bond to one of its atoms is too low, by up to about half where that atom is much the lighter. The layer is held still too, so the stretch of a heavy atom's bond to one of its light atoms can be several times too low. The layer serves as the surface. Its atoms stay near their places in the lowest arrangement found in which all touch the slab, and none of the slab's moves by over about 1.8 Å. Each energy is taken against that layer alone. Whatever the equation names is added to the whole layer. Whether such a layer would form, or last at a process's temperature, isn't tested here.", "the_layer_alone_in_rev-vdW-DF2": {"copies_by_their_bonds": {"P to 2 Al and 1 Rh": 4, "P to 1 Al and 1 Rh": 4}, "contacts_of_bonding_length_between_copies": {"P–P": 8}}, "known_errors": ["Against 9 binding energies of H, O and small molecules on Ru, Rh and Ir, derived from measurements, the mean absolute error was 0.33 eV (29% of the mean size) in rev-vdW-DF2, 0.49 (43%) in r²SCAN+rVV10, 0.33 (29%) in optB88-vdW and 0.29 (25%) in RPBE. In rev-vdW-DF2, all of them were too strong. RPBE's error is mostly that of NH₃ and two alkanes, which it binds too weakly or not at all. In rev-vdW-DF2, 7 differences between them of over 0.2 eV (0.61 on average) were 25% off, and 100% had the right sign. So rev-vdW-DF2 missed our pass mark (0.2 eV and 25%, with differences under 50% off and 85% right in sign). Trends between faces are barely tested. No measured case had a halogen, a precursor or a large ligand, or was on Mo or a compound.", "In all 26 whole reactions that were checked against tabulated enthalpies (of metal halides, carbonyls and RuO₄), all four methods put the way from the gaseous precursor to the film too far uphill, by a mean 1.6 to 1.9 eV a molecule (47% to 57% of the mean size). Their spread doesn't show this error, and how it's shared among the steps is unknown.", "That check is of clean faces. Among spectators only two values were checked, water's binding among O on Ru and CO's barrier to burning among O on Rh (with 0.44 of a layer, against the measured 0.5), and the mean absolute error was 0.18 eV (20% of the mean size) in rev-vdW-DF2, 0.33 (37%) in r²SCAN+rVV10, 0.18 (21%) in optB88-vdW and 0.27 (30%) in RPBE. These are too few for a pass.", "A lower arrangement may exist. A fragment that is no step's reactant has seldom had such a start.", "Of 161 random states and tops on covered faces, a search twice as long from another seed found one lower by over 0.1 eV for 29 (18%), by 1.12 eV at most, and only a higher one for 25. It found one for 1 of the 2 that had none.", "In 14 random cases with no spin in the narrower cells, VASP's r²SCAN+rVV10 gave the saddles' heights over their two ends within 0.008 eV of this program's on average (1.0% of their mean size), and 0.04 eV at worst."], "search": "The learned potential PET-MAD relaxed 112 starts, and then 96 changes to the lowest. Another learned potential relaxed the lowest again, with more starts. DFT relaxed 3 of the proposed structures.", "reaction": "Rh(solid) + 3 HF(g) + PH3(g) → Rh(PF3)* + 3 H2(g)", "its_energy_eV": {"covered": {"rev-vdW-DF2": -2.6, "r²SCAN+rVV10": -2.8, "optB88-vdW": -2.74, "RPBE": -1.86, "range": "0.94 eV, 38% of their mean size (0.20 eV without RPBE)", "signs": "agree"}, "clean": {"rev-vdW-DF2": -2.15, "r²SCAN+rVV10": -2.46, "optB88-vdW": -2.39, "RPBE": -1.52}}, "rise_from_the_clean_face_eV": {"rev-vdW-DF2": -0.44, "r²SCAN+rVV10": -0.34, "optB88-vdW": -0.35, "RPBE": -0.34, "range": "0.10 eV, 27% of their mean size (0.10 eV without RPBE)", "signs": "agree"}, "in_rev-vdW-DF2": {"bonded": "Rh to 1 Al and 2 P and 2 Rh", "bonded_on_the_clean_face": "Rh to 2 Al and 2 Rh", "bonds_to_the_slab_Å": {"Rh1–P(l)": [2.3, 2.3], "Rh1–Al(s)": [2.54], "Rh1–Rh(s)": [2.81, 2.81]}, "own_bonds_Å": {"Rh1–P3": 2.19, "F2–P3": 1.58, "P3–F4": 1.58, "P3–F5": 1.58}, "bader_charge_e": -0.47, "bader_charges_e": {"Rh1": -0.47, "F2": -0.8, "P3": 2.39, "F4": -0.79, "F5": -0.8}, "work_function_eV": {"the_layer_alone": 5.03, "with_it": 5.33}, "wavenumbers_cm-1": "16 32 34 103 127 141 183 184 269 333 344 484 797 808 819", "structure_Å": "Rh1 0.00 0.00 2.16; F2 1.18 -2.16 4.35; P3 0.99 -0.62 4.01; F4 0.36 -0.17 5.39; F5 2.48 -0.16 4.31; Al(s) 1.35 -0.95 0.23; Rh(s) 0.51 1.52 -0.15; Rh(s) -1.27 -0.98 -0.15; P(l) -0.19 2.28 1.99; P(l) -2.22 -0.59 2.00"}, "doubts": ["Some of these results are doubtful; see the notes after them."], "notes_on_the_results": {"doubts": ["Rh(PF3)* moves an atom of the slab or the layer by 1.09 Å, so it doesn't simply lie on the face as that was cut."]}, "run_times": ["a search for a fragment's layers with the learned potential PET-MAD (82 atoms): 1,605 s on 16 vCPUs (AMD EPYC).", "anneals by molecular dynamics, and relaxations with a learned potential, and not DFT (72 atoms): 125 s on one shared H100.", "relaxations with a learned potential, and not DFT, 2 runs (72 to 77 atoms): 2 to 10 s each on one shared H100.", "rev-vdW-DF2 relaxation of a slab in our DFT code, 8 runs (72 to 77 atoms): 46 to 381 s each on 16 vCPUs (AMD EPYC, Intel Xeon).", "rev-vdW-DF2 single point on a slab in our DFT code, with a search for lower electronic states, 6 runs (72 to 77 atoms): 23 to 390 s each on 16 vCPUs (AMD EPYC, Intel Xeon).", "a search for a fragment's poses with the learned potential PET-MAD (77 atoms): 661 s on 16 vCPUs (AMD EPYC).", "r²SCAN+rVV10 single point on a slab in our DFT code, with a search for lower electronic states, 3 runs (72 to 77 atoms): 103 to 292 s each on 16 vCPUs (AMD EPYC, Intel Xeon).", "optB88-vdW single point on a slab in our DFT code, with a search for lower electronic states, 3 runs (72 to 77 atoms): 37 to 71 s each on 16 vCPUs (AMD EPYC, Intel Xeon).", "RPBE single point on a slab in our DFT code, with a search for lower electronic states, 3 runs (72 to 77 atoms): 24 to 75 s each on 16 vCPUs (AMD EPYC, Intel Xeon).", "rev-vdW-DF2 force constants of an adsorbate by finite differences in our DFT code (77 atoms): 407 s on 16 vCPUs (Intel Xeon)."]}